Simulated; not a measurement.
{"formula": "YPdPtSn", "space_group": "F-43m", "property": "relaxed structure and formation energy", "method": {"name": "r²SCAN", "program": "our DFT code", "known_error": "On alloys and other crystals with few anions or none in our tests, it missed measured formation enthalpies by 0.05 eV per atom and volumes by 1.5% on average. Its competing phases and elements may have used any of our builds. Put on one zero, their energies agreed within 0.13 meV per atom in nine of ten, but about one magnetic run in fifty ended in another state."}, "notes": ["A learned potential took the relaxation's first steps, and DFT finished it. No distortion of lower symmetry was looked for, except any that an order of spins or orbitals brings, so the crystal may be unstable against one.", "The values with spin–orbit coupling rest on a further run, with no atom moved. All the others leave it out. In our tests on six compounds, our DFT code and VASP differed by 0.01 eV per atom on average in the coupling's effect on the formation energy.", "The hull is built from a list of measured and predicted phases of these elements, in the same method. Most of those were relaxed by a learned potential and then loosely by DFT, which in a few left the potential's cell as it was.", "In our tests the cohesive energies of 22 transition metals missed by 0.4 eV per atom on average, and a compound carries its elements' errors in proportion.", "The states at the Fermi level are averaged over about 0.1 eV.", "The formation energy is relative to hcp Y (ferromagnetic in r²SCAN, unlike the real metal; the moments lower that metal by about 40 meV per Y atom), fcc Pd (ferromagnetic in r²SCAN, unlike the real metal; the moments lower that metal by about 10 meV per Pd atom), fcc Pt and grey Sn.", "Our list of phases has no other structure of this formula, so none was compared.", "r²SCAN puts grey tin, the reference for Sn, about 0.1 eV per atom too far below white tin, the metal (against the real difference in Mehl et al., arXiv:2010.07168). So a metal's formation energy can be about 0.1 eV too high for each Sn atom, as our fit to measured intermetallics also finds, with a wide scatter. That changes its energy above the hull only where elemental Sn is a competing phase."], "values": {"formation_energy_eV_per_atom": -0.932, "energy_above_hull_meV_per_atom": 73, "cohesive_energy_eV_per_atom": 5.22, "band_gap_eV": 0.0, "states_at_fermi_level_per_eV_per_atom": 0.44, "unenhanced_sommerfeld_coefficient_mJ_per_K2_per_mol_of_atoms": 1.03, "density_g_per_cm3": 10.95, "volume_Å3_per_atom": 19.31, "magnetic_order": "none", "formation_energy_with_spin_orbit_eV_per_atom": -0.909, "band_gap_with_spin_orbit_eV": 0.0, "states_at_fermi_level_with_spin_orbit_per_eV_per_atom": 0.44, "dimensions_of_bonding": 3, "is_polar": false, "nearest_neighbours_Å": {"Pd–Sn": 2.93, "Y–Pd": 2.93, "Y–Pt": 2.93}, "neighbours": {"Y": "4 Pd at 2.93 Å, 4 Pt at 2.93 Å and 6 Sn at 3.38 Å", "Pd": "4 Y at 2.93 Å, 4 Sn at 2.93 Å and 6 Pt at 3.38 Å", "Pt": "4 Y at 2.93 Å, 4 Sn at 2.93 Å and 6 Pd at 3.38 Å", "Sn": "4 Pd at 2.93 Å, 4 Pt at 2.93 Å and 6 Y at 3.38 Å"}, "lowest_mixture_of_other_formulas": [{"formula": "YPtSn", "space_group": "P-62m", "share_of_atoms": 0.45, "formation_energy_eV_per_atom": -1.183, "structure_is_by_analogy": true}, {"formula": "YPd3", "space_group": "Pm-3m", "share_of_atoms": 0.2, "formation_energy_eV_per_atom": -0.883, "structure_is_from": "the Materials Project"}, {"formula": "YPt2Sn", "space_group": "P6_3/mmc", "share_of_atoms": 0.2, "formation_energy_eV_per_atom": -1.083, "structure_is_from": "the Materials Project"}, {"formula": "Pd2Sn", "space_group": "Pnma", "share_of_atoms": 0.15, "formation_energy_eV_per_atom": -0.528, "structure_is_from": "the Materials Project"}], "energy_above_that_mixture_meV_per_atom": 73}, "structure": {"cell": {"a": 6.76}, "sites": [["Y", "4a", 0, 0, 0], ["Pd", "4c", 0.25, 0.25, 0.25], ["Pt", "4d", 0.75, 0.75, 0.75], ["Sn", "4b", 0.5, 0.5, 0.5]], "relaxed_in": "r²SCAN", "before_relaxation": {"source": "a calculated one from the Alexandria database", "space_group": "F-43m", "cell": {"a": 6.813}, "sites": [["Y", "4a", 0, 0, 0], ["Pd", "4c", 0.25, 0.25, 0.25], ["Pt", "4d", 0.75, 0.75, 0.75], ["Sn", "4b", 0.5, 0.5, 0.5]]}}, "notes_on_the_results": {"notes": ["No lower state came from starting with parallel or opposed spins."]}, "run_times": {"relaxation_and_ground_state": ["The learned potential PET-MAD, first guess at the structure, which DFT may not use (4 atoms): 11 s on 4 vCPUs (AMD EPYC).", "Our DFT code, r²SCAN single point, 8 runs: from 4 s (4 atoms, 8×8×8 k-mesh, light settings) to 13 s (8 atoms, 256 k-points, spin-polarised, light settings) on 4 vCPUs (AMD EPYC), summing to 58 s.", "Our DFT code, r²SCAN relaxation, 2 runs (4 atoms, 4 steps): 7 s (8×8×8 k-mesh) and 21 s (14×14×14 k-mesh) on 4 vCPUs (AMD EPYC).", "Our DFT code, r²SCAN single point with band energies (4 atoms, 8×8×8 k-mesh, bands at 108 k-points): 7 s on 4 vCPUs (AMD EPYC).", "Our DFT code, r²SCAN single point with density of states (4 atoms, 12×12×12 k-mesh): 12 s on 4 vCPUs (AMD EPYC).", "Our DFT code, r²SCAN+SOC single point with density of states (4 atoms, 12×12×12 k-mesh): 9 s on 16 vCPUs (AMD EPYC).", "Together these used 10 vCPU-minutes."]}}